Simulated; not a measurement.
{"formula": "La3N", "space_group": "P6_3/mcm", "property": "magnetic ground state among collinear orders", "method": {"name": "r²SCAN+rVV10", "program": "dft", "known_error": "On metals with no moment on V to Ni or in an f shell in our tests, it told rightly whether a magnet has a net moment or is an antiferromagnet in 4 of 7, gave moments to 7 of 18 that have no magnetic order, and made weak magnets' moments several times too large. Its competing phases and elements may have used any of our builds. Put on one zero, their energies agreed within 0.13 meV per atom in nine of ten, but about one magnetic run in fifty ended in another state."}, "notes": ["The moments are spins alone, and a site's is that within a sphere whose radius is about 0.4 of its atom's shortest bond.", "The polarisation is averaged over about 0.1 eV.", "r²SCAN+rVV10 can give a metal moments that are too large, or that the real one lacks, and can choose the wrong order."], "caution": "Some of these results are doubtful; see the notes after them.", "values": {"magnetic_order": "ferromagnetic", "kind_of_order_is_decided_in_this_method": false, "net_moment_μB_per_formula_unit": 1.91, "magnetisation_T": 0.19, "site_moments_μB": {"La": 0.15}, "spin_polarisation_at_fermi_level_percent": 51, "list_of_orders": [{"order": "parallel spins", "energy_meV_per_magnetic_atom": 0}, {"order": "parallel spins (0.1 μB on La)", "energy_meV_per_magnetic_atom": 7.9}, {"order": "no moments", "energy_meV_per_magnetic_atom": 50}]}, "structure": {"cell": {"a": 6.7, "c": 6.149}, "sites": [["La", "6g", 0.3043, 0, 0.25], ["N", "2b", 0, 0, 0]], "relaxed_in": "r²SCAN+rVV10", "starting_structure": "a calculated one from the Alexandria database"}, "ground_state": {"method": "r²SCAN+rVV10", "program": "dft", "energy_above_hull_meV_per_atom": 75}, "notes_on_the_results": {"notes": ["A rougher run with slight opposed spins ended close enough in energy to parallel spins that those may not be the lowest, so the kind of order isn't decided.", "By their coarse meshes of k-points, the list's energies can be several meV off.", "The pairs that N bridges at over 140° are La–N–La at 5.11 Å (180°).", "This is the lowest state found from 11 collinear starts. The list's distances and energies, per La, are from rougher runs with fewer k-points, on the structure relaxed from parallel spins. With the two compared states relaxed and with the full k-points, the best other state lies 44 meV per La higher. Most of the moment lies outside the spheres of the atoms that count as magnetic, so these energies aren't couplings between those atoms' spins. One rougher run, whose opposed spins are slight within the atomic spheres, ended 9.5 meV per La above parallel spins, and isn't counted among the other states. So parallel spins may lead by less or not at all."]}}